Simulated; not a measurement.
{"formula": "ErCo12B6", "space_group": "R-3m", "property": "relaxed structure and formation energy", "method": {"name": "r²SCAN", "program": "our DFT code", "known_error": "On magnetic metals in our tests, it missed measured formation enthalpies by 0.08 eV per atom and volumes by 2% on average. Its competing phases and elements may have used one too. Put on one zero, their energies agreed within 0.13 meV per atom in nine of ten, but about one magnetic run in fifty ended in another state."}, "notes": ["A learned potential took the relaxation's first steps, and DFT finished it. No distortion of lower symmetry was looked for, except any that an order of spins or orbitals brings, so the crystal may be unstable against one.", "The hull is built from a list of measured and predicted phases of these elements, in the same method. Most of those were relaxed by a learned potential and then loosely by DFT, which in a few left the potential's cell as it was.", "The states at the Fermi level are averaged over about 0.1 eV.", "A label such as Co1 counts that element's sites, in the structure's order.", "Our list of phases has no other structure of this formula, so none was compared.", "Er is calculated as trivalent, with its 4f electrons held in the core, so their moment and levels are left out. Its PAW file is pslibrary's, regenerated with an added f projector that was set by agreement with VASP.", "Holding 4f in the core leaves false steps in formation energy from one lanthanide to the next. The energy above the hull mostly cancels these steps. r²SCAN puts the magnetic metals Cr, Fe and Co too low in energy beside many of their compounds, so one that has been made can seem unstable, most of all where that element is among its competing phases. In our tests, the formation energies of CoSb, Co₂P, Zr₂Co, HfCo₂, FeGe, FeSi and Cr₃Si lay about 0.1 to 0.2 eV per atom above measured ones, but those of Pt's alloys with Cr or Fe (CrPt₃, FePt, FePt₃ and Fe₃Pt) lay about as far below. A frozen 4f shell overstates the lanthanides' contraction.", "r²SCAN can give a metal moments that are too large, or that the real one lacks, and can choose the wrong order."], "structure": {"cell": {"a": 9.327, "c": 7.341}, "sites": [["Er", "3a", 0, 0, 0], ["Co", "18g", 0.3677, 0, 0.5], ["Co", "18h", 0.0904, 0.9096, 0.3661], ["B", "18h", 0.1497, 0.8503, 0.6189]], "relaxed_in": "r²SCAN", "before_relaxation": {"source": "a calculated one from the Materials Project", "space_group": "R-3m", "cell": {"a": 9.384, "c": 7.409}, "sites": [["Er", "3a", 0, 0, 0], ["Co", "18g", 0.3675, 0, 0.5], ["Co", "18h", 0.0897, 0.9103, 0.3656], ["B", "18h", 0.1486, 0.8514, 0.6194]]}}, "values": {"formation_energy_eV_per_atom": -0.248, "energy_above_hull_meV_per_atom": 29, "band_gap_eV": 0.0, "states_at_fermi_level_per_eV_per_atom": 0.59, "unenhanced_sommerfeld_coefficient_mJ_per_K2_per_mol_of_atoms": 1.4, "density_g_per_cm3": 8.46, "volume_Å3_per_atom": 9.7, "magnetic_order_without_4f_moments": "ferromagnetic", "kind_of_order_is_decided_in_this_method": true, "net_moment_without_4f_moments_μB_per_formula_unit": 9.57, "dimensions_of_bonding": 3, "is_polar": false, "nearest_neighbours_Å": {"Co–B": 2.0, "Er–B": 2.99}, "neighbours": {"Er": "6 B at 2.99 Å and 18 Co (6 at 3.06 and 12 at 3.20 Å)", "Co1": "4 B (2 at 2.00 and 2 at 2.02 Å), 7 Co at 2.45 to 2.51 Å and 2 Er at 3.20 Å", "Co2": "3 B (1 at 2.09 and 2 at 2.11 Å), 9 Co at 2.45 to 2.53 Å and 1 Er at 3.06 Å [1 more B at 2.78 Å]", "B": "7 Co at 2.00 to 2.11 Å and 1 Er at 2.99 Å [BCo₇Er square antiprism]"}, "lowest_mixture_of_other_formulas": [{"formula": "ErCo4B4", "space_group": "P4_2/n", "share_of_atoms": 0.474, "formation_energy_eV_per_atom": -0.457, "structure_is_by_analogy": true}, {"formula": "Co", "share_of_atoms": 0.316}, {"formula": "CoB", "space_group": "Pnma", "share_of_atoms": 0.21, "formation_energy_eV_per_atom": -0.287, "structure_is_from": "the Materials Project"}], "energy_above_that_mixture_meV_per_atom": 29}, "notes_on_the_results": {"notes": ["The formation energy is relative to hcp Er (taken without spin, though weak 5d moments would lower that metal by about 20 meV per atom in r²SCAN with 4f frozen), ferromagnetic fcc Co (lower in r²SCAN than its usual form) and α-rhombohedral B.", "The relaxed crystal is itself among the listed phases, one from the Materials Project, and the Materials Project or the COD lists a sample in its space group."]}, "run_times": {"relaxation_and_ground_state": ["The learned potential PET-OMat, first guess at the structure, which DFT may not use (19 atoms): 9 s on 4 vCPUs (AMD EPYC).", "Our DFT code, r²SCAN single point, 2 runs (19 atoms): 21 s (275 k-points, light settings) and 22 s (4×4×4 k-mesh, spin-polarised) on 4 vCPUs (AMD EPYC).", "Our DFT code, r²SCAN single point, 12 runs (spin-polarised): from 13 s (19 atoms, 275 k-points, light settings) to 9.6 min (76 atoms, 256 k-points) on 16 vCPUs (AMD EPYC), summing to 17 min.", "Our DFT code, r²SCAN relaxation, 4 runs (spin-polarised): from 25 s (19 atoms, 208 k-points, 5 steps) to 4.2 min (76 atoms, 60 k-points, 6 steps) on 16 vCPUs (AMD EPYC), summing to 6.9 min.", "Our DFT code, r²SCAN single point, 2 runs (19 atoms, 275 k-points, spin-polarised, light settings): 36 s to 7.2 min each on 16 vCPUs (AMD EPYC).", "Our DFT code, r²SCAN single point, 3 runs (spin-polarised, light settings): from 4.2 min (19 atoms, 275 k-points) to 50 min (76 atoms, 128 k-points) on 32 vCPUs, summing to 60 min.", "Our DFT code, r²SCAN single point, with its SCF unconverged (76 atoms, 128 k-points, spin-polarised, light settings): 31 min on 16 vCPUs (AMD EPYC).", "Our DFT code, r²SCAN single point with band energies (19 atoms, 1,024 k-points, bands at 164 k-points, spin-polarised): 53 s on 16 vCPUs (AMD EPYC).", "Together these used 49 vCPU-hours."]}}